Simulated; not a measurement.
{"formula": "RbNaRu2O8", "space_group": "P2/c", "property": "refractive index and optical absorption", "method": {"name": "r²SCAN by independent particles, moved to HSE06's gap, without excitons, local fields, phonons or spin–orbit coupling", "program": "dft", "known_error": "Our tests don't cover a spectrum that fails its checks."}, "notes": ["Optical spectrum by independent particles, in the DFT code with r²SCAN, without excitons, local fields, phonons or spin–orbit coupling. Every transition is moved up by 1.39 eV, which makes the least direct gap 1.52 eV, as in HSE06. That is also its band gap.", "The remaining notes are on the crystal's structure and ground state.", "r²SCAN can choose the wrong magnetic order, or give one to a crystal that really has none."], "caution": "Some of these results are doubtful; see the notes after them.", "values": {"refractive_index_at_589_nm": null, "onset_of_direct_absorption_at_1_per_μm_eV": null}, "structure": {"cell": {"a": 7.194, "b": 5.806, "c": 10.332, "beta": 113.3}, "sites": [["Rb", "2e", 0, 0.227, 0.25], ["Na", "2f", 0.5, 0.7552, 0.25], ["Ru", "4g", 0.3202, 0.2679, 0.0296], ["O", "4g", 0.2311, 0.4984, 0.0929], ["O", "4g", 0.2318, 0.2351, 0.8498], ["O", "4g", 0.2563, 0.0218, 0.0972], ["O", "4g", 0.4197, 0.2924, 0.4052]], "relaxed_in": "r²SCAN", "starting_structure": "a calculated one from the Alexandria database"}, "ground_state": {"method": "r²SCAN", "program": "dft", "energy_above_hull_meV_per_atom": 33, "magnetic_order": "antiferromagnetic"}, "notes_on_the_results": {"notes": ["The unshifted direct gap is under 0.15 eV. The dipoles grow as one over that gap, and a shift doesn't shrink them, so the absorption near the edge can be far too high. So none of the figures in these notes is given as a value.", "The transition across r²SCAN's least direct gap is weak: its Kane energy 2|p|²/m is 0.02 eV, as a mean over polarisations. That is summed over the 2 transitions within about 0.03 eV of the lowest. No transition at that point up to 3.0 eV higher has a mean Kane energy of 1 eV. But absorption is strong just above that gap, from transitions at other k-points, so this one doesn't describe the edge, which is given no Kane energy.", "Averaged over polarisations, absorption reaches 1 per μm (10⁴ cm⁻¹) at 1.52 eV, which is at the band gap of 1.52 eV, and 10 per μm at 1.54 eV. At 589 nm (2.10 eV) it is 14 per μm.", "The polarisations' onsets lie close together: their spread, from where one reaches 1 per μm to where all do, is 0.04 eV.", "Up to 9 eV, the mean ε₂, smoothed by 0.1 eV, has 5 peaks, of which the lowest in energy and the most prominent are 9.4 at 1.7 eV, 6.5 at 5.0 eV, 5.2 at 7.1 eV and 5.8 at 8.6 eV.", "With the ions held, the mean permittivity is 5.37 in the static limit, for a long-wave index of 2.32 and a birefringence of 0.508. At 589 nm the mean refractive index is 1.10 (0.52 nearly perpendicular to the ab plane, 1.50 along b and 1.55 at 3° from a), with a birefringence of 1.026. That photon's energy lies above the direct gap, so the index there is the real part of a complex one, and can change fast with the wavelength. The mean index rises by 0.3349 from 656 to 486 nm, for an Abbe number of 0.3, which doesn't count, since the crystal absorbs at or near those wavelengths.", "Sunlight (AM1.5G) offers 28.4 mA/cm² above the band gap of 1.52 eV, of which a film 500 nm thick on a mirror, with no reflection at its front, absorbs 24.3. With only the radiative loss of a perfect absorber with that gap, the film's efficiency would be 27.2%.", "The shift exceeds the gap that it corrects, so the strength of the absorption near the edge is uncertain. In a magnet one shift for all transitions is crude, and those within an ion's own shell, which colour many such crystals, are missing.", "HSE06 can hold up moments and open a false gap in a compound of a 4d or 5d metal that is really a metal, as many ruthenates and molybdates are.", "The remaining notes are on the crystal's structure and ground state.", "The crystal's relaxation began in space group C2/m with 12 atoms in the primitive cell, and didn't keep that symmetry.", "Against the structure on which the magnetic orders were first compared, the lowest one's relaxation strains the crystal by up to 4.2% and shifts atoms by up to 0.34 Å.", "Without a U, the gap in r²SCAN of a compound with moments on an open d shell can be several times too narrow.", "The ground state leaves out spin–orbit coupling, which is strong on Ru, and can change or remove the moments, and with them the order and any gap."]}, "run_times": {"this_property": ["HSE06 single point with band energies (48 atoms, 12 k-points, bands at 8 k-points, spin-polarised): 3.4 min on 32 vCPUs (Intel Xeon).", "r²SCAN single point with independent-particle optics (48 atoms, 144 k-points, 72-point k-mesh for the optics, 396 bands, k·p interpolation between the k-points, spin-polarised): 11 min on 16 vCPUs (Intel Xeon).", "r²SCAN single point with independent-particle optics (48 atoms, 144 k-points, 1 k-point for the optics, 96 empty bands, spin-polarised): 8.5 min on 16 vCPUs (Intel Xeon).", "Together these used 6.9 vCPU-hours."]}}